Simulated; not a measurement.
{"material": "Al on In₂AsP(001)", "family": "semiconductors under one contact", "design": {"semiconductor": "In2AsP", "face": "(001)", "contact": "Al"}, "name": "Al on In₂AsP(001)", "semiconductor": "In2AsP", "semiconductor_face": "(001)", "contact": "Al", "contact_structure": "fcc", "contact_space_group": "Fm-3m", "spin": "none, so any magnetic order is left out", "terminating_element": null, "segregated_element": null, "method": "Periodic cells of alternating semiconductor and contact, each with two interfaces and its own orientation of the contact, which takes the strain. The learned potential PET-MAD chose each cell's endings and arrangement. Our DFT code then relaxed all but the semiconductor's middle in r²SCAN (PAW, 480 eV). A barrier joins r²SCAN's Fermi level to the bulk's HSE06 band edges through the electrostatic potential in that middle, with spin–orbit coupling in the valence edge. It and the interface energy are means of the cell's two interfaces. The interface energy is against the bulk semiconductor and the strained contact, whose strain energy is the learned potential's, at the chemical potentials given, which are in the middle of any range that is left free, and against the pure element for any added atoms. That with no reservoir has each cell at the potentials that favour it least, of those that the two crystals allow with the difference between the two mixed elements held as given. A relaxation has settled once its forces are under 0.12 eV/Å and the next step promises under 0.03 eV, or once they are under 0.35 eV/Å and two steps have gained under 0.03 eV.", "check_against_measurements": {"summary": "The calculated electron barriers were compared with 84 published values, for cleanly laid metals and a few silicides on 16 semiconductors, and their difference between two semiconductors under one contact was 0.42 eV off (root mean square), or 0.38 eV without two partly finished cases. Diamond, SiC, GaN and ZnO were then set aside, as their barriers had been 0.6 to 1.2 eV off in separate checks of changing the contact, and on the other eleven it was 0.30 eV off, against 0.58 eV for predicting none, with barriers that were 0.16 eV too low on average, and nearly 0.4 eV on ZnS, ZnTe and CdTe. The difference between two contacts on one III–V crystal was worse than predicting none, and so was that between two nitrides or other such compounds on Si or Ge. On Ge, counting a later comparison, six of the seven contacts that were calculated under 0.35 eV measure 0.49 to 0.60. The ordered alloys, InAs, GaSb, AlSb, AlP, BP, BAs, BeTe, CdSe, the polar faces of CdS, compound contacts on any of these but Si and Ge, hole barriers, interface energies and the effect of changing the face are unchecked.", "properties": {"electron barrier": {"bar": "missed, with an error in a change of 0.42 eV, against a bar of 0.40 and 1.50 for predicting no change, once two partly finished cases are counted", "least_change_taken_as_resolved": "0.45 eV"}}, "failed": {"a barrier's change between two contacts on one III–V crystal": "an error in a change of 0.22 eV, against a bar of 0.40 and 0.17 for predicting no change", "a barrier's change between two nitrides or other such compounds on Si or Ge": "an error in a change of 0.36 eV, against a bar of 0.40 and 0.26 for predicting no change"}}, "notes": ["arsenic's chemical potential is against its layers as r²SCAN relaxed them, which lie much further apart than in grey arsenic", "every interface is clean and at 0 K; the search lets the outer 3 to 4 Å of each crystal mix, which for a reactive metal can take up most or all of the contact, as that may be only 11 Å thick", "the search is short and can miss the lowest arrangement, and the barriers have no image lowering or band bending", "the k-mesh is shifted to leave out the zone's centre, so states at a band's very edge aren't sampled; a negative barrier means that the Fermi level lies in the band, and its size is rough", "VASP supplied the band edges' small steps from the k-mesh to the true extrema, and the spin–orbit shift", "the two mixed elements' chemical potentials differ as the energies of formation of InAs and InP do, or as nearly as the contact allows", "In₂AsP is an ordered crystal, which stands for the alloy with equal parts"], "caution": "Some of these results are doubtful; see the notes after them.", "electron_barrier_eV": -0.1, "hole_barrier_eV": 0.85, "hse06_band_gap_eV": 0.75, "interface_energy_J_per_m2": null, "interface_energy_with_no_reservoir_J_per_m2": null, "values_are": "means over the cells", "cells_without_a_result": 0, "barrier_standard_error_eV": 0.07, "barrier_standard_error_is": "from the 0.14 eV by which such a contact's cells usually scatter", "chemical_potentials_against_the_elements_eV": {"In": -0.37, "As": -0.39, "P": -0.37, "Al": 0.0}, "cells": [{"contact_face": "(100)", "contact_strains_percent": [6.4, 6.4], "area_angstrom2": 36.1, "formula": "Al25As11In18P12", "electron_barrier_eV": -0.11, "hole_barrier_eV": 0.86, "interface_energy_J_per_m2": null, "rough_electron_barriers_at_the_semiconductors_upper_and_lower_faces_from_the_field_in_its_middle_eV": [-0.17, -0.05], "k_mesh": [4, 4, 1], "largest_force_eV_per_angstrom": 0.072, "relaxation_settled": true, "thickest_mixed_layer_angstrom": 1.4, "contact_atoms": 25, "contact_atoms_over_3.6_angstrom_from_the_semiconductors": 12, "structure_from_the_learned_potential": {"lattice_angstrom": [[4.247, 4.248, 0.0], [-4.247, 4.248, 0.0], [-1.113, -2.54, 42.99]], "species": ["Al", "Al", "Al", "Al", "P", "Al", "Al", "Al", "P", "P", "In", "In", "As", "As", "In", "In", "P", "P", "In", "In", "As", "As", "In", "In", "P", "P", "In", "In", "As", "As", "In", "In", "P", "P", "In", "In", "As", "As", "In", "In", "P", "P", "In", "In", "As", "As", "Al", "Al", "P", "As", "Al", "Al", "Al", "Al", "Al", "Al", "Al", "Al", "Al", "Al", "Al", "Al", "Al", "Al", "Al", "Al"], "cartesian_positions_angstrom": [[-1.03, 3.236, -17.53], [1.003, 5.507, -17.444], [3.427, 3.33, -17.395], [1.104, 1.197, -17.375], [1.89, 4.108, -15.723], [-3.023, 3.358, -15.519], [-0.833, 1.646, -15.415], [-2.159, 6.167, -14.698], [-0.014, 6.459, -13.665], [0.161, 2.066, -13.337], [0.033, 4.34, -12.118], [-0.051, 8.41, -11.972], [-2.097, 4.244, -10.537], [2.08, 4.26, -10.469], [2.112, 2.108, -8.95], [2.135, 6.397, -8.939], [0.0, 6.372, -7.501], [0.0, 2.124, -7.501], [0.0, 0.0, -6.048], [0.0, 4.248, -6.048], [2.124, 4.248, -4.501], [-2.124, 4.248, -4.501], [2.124, 2.124, -2.952], [2.124, 6.372, -2.952], [0.0, 6.372, -1.5], [0.0, 2.124, -1.5], [0.0, 0.0, -0.047], [0.0, 4.248, -0.047], [2.124, 4.248, 1.5], [-2.124, 4.248, 1.5], [2.124, 2.124, 3.048], [2.124, 6.372, 3.048], [0.0, 6.372, 4.501], [0.0, 2.124, 4.501], [0.0, 0.0, 5.954], [0.0, 4.248, 5.954], [2.124, 4.248, 7.501], [-2.124, 4.248, 7.501], [2.122, 2.125, 9.04], [2.115, 6.373, 9.04], [-0.005, 2.124, 10.497], [-0.004, 6.367, 10.509], [4.238, 4.252, 11.938], [-0.005, 4.24, 11.949], [-2.136, 4.241, 13.523], [2.125, 4.239, 13.529], [2.119, 6.366, 14.827], [-2.139, 6.36, 14.829], [-0.011, 2.078, 15.995], [-0.008, 6.299, 16.292], [4.217, 4.308, 17.283], [1.69, 5.114, 18.078], [-0.045, 2.934, 18.237], [-1.768, 5.119, 18.143], [0.012, 5.09, 20.161], [2.141, 2.883, 19.917], [-2.217, 2.832, 19.912], [-0.022, 0.716, 19.878], [-0.043, 2.868, 21.76], [-2.215, 4.983, 21.771], [2.221, 5.033, 21.867], [-0.041, 7.231, 21.87], [0.046, 0.802, 23.75], [-2.167, 2.94, 23.759], [2.046, 2.832, 23.674], [0.019, 5.059, 23.572]]}, "structure_relaxed_in_r2scan": {"lattice_angstrom": [[4.247, 4.248, 0.0], [-4.247, 4.248, 0.0], [-1.004, -2.66, 42.95]], "species": ["Al", "Al", "Al", "Al", "P", "Al", "Al", "Al", "P", "P", "In", "In", "As", "As", "In", "In", "P", "P", "In", "In", "As", "As", "In", "In", "P", "P", "In", "In", "As", "As", "In", "In", "P", "P", "In", "In", "As", "As", "In", "In", "P", "P", "In", "In", "As", "As", "Al", "Al", "P", "As", "Al", "Al", "Al", "Al", "Al", "Al", "Al", "Al", "Al", "Al", "Al", "Al", "Al", "Al", "Al", "Al"], "cartesian_positions_angstrom": [[-1.113, 3.267, -17.433], [0.939, 5.481, -17.326], [3.374, 3.31, -17.318], [1.008, 1.214, -17.419], [1.845, 4.061, -15.637], [-2.934, 3.476, -15.39], [-0.794, 1.551, -15.411], [-2.128, 6.073, -14.623], [0.027, 6.486, -13.659], [0.159, 2.057, -13.332], [0.068, 4.34, -12.16], [-0.046, 8.423, -11.962], [-2.069, 4.243, -10.552], [2.081, 4.249, -10.46], [2.114, 2.092, -8.959], [2.138, 6.396, -8.954], [0.0, 6.372, -7.501], [0.0, 2.124, -7.501], [0.0, 0.0, -6.048], [0.0, 4.248, -6.048], [2.124, 4.248, -4.501], [-2.124, 4.248, -4.501], [2.124, 2.124, -2.952], [2.124, 6.372, -2.952], [0.0, 6.372, -1.5], [0.0, 2.124, -1.5], [0.0, 0.0, -0.047], [0.0, 4.248, -0.047], [2.124, 4.248, 1.5], [-2.124, 4.248, 1.5], [2.124, 2.124, 3.048], [2.124, 6.372, 3.048], [0.0, 6.372, 4.501], [0.0, 2.124, 4.501], [0.0, 0.0, 5.954], [0.0, 4.248, 5.954], [2.124, 4.248, 7.501], [-2.124, 4.248, 7.501], [2.122, 2.126, 9.051], [2.118, 6.374, 9.051], [-0.004, 2.143, 10.505], [-0.004, 6.387, 10.51], [4.241, 4.272, 11.958], [-0.0, 4.263, 11.969], [-2.135, 4.278, 13.534], [2.126, 4.282, 13.542], [2.117, 6.412, 14.857], [-2.156, 6.402, 14.844], [-0.01, 2.13, 15.998], [-0.031, 6.37, 16.259], [4.126, 4.355, 17.274], [1.622, 5.178, 17.902], [-0.042, 2.945, 18.213], [-1.823, 5.137, 18.044], [0.039, 5.05, 20.055], [2.206, 2.911, 19.836], [-2.223, 2.783, 19.87], [-0.019, 0.735, 19.873], [0.008, 2.824, 21.729], [-2.169, 4.93, 21.728], [2.198, 4.985, 21.834], [0.009, 7.104, 21.882], [0.042, 0.719, 23.729], [-2.082, 2.855, 23.743], [2.016, 2.768, 23.683], [0.035, 4.931, 23.595]]}}, {"contact_face": "(100)", "contact_strains_percent": [0.3, 0.3], "area_angstrom2": 72.2, "formula": "Al54As21In36P22", "electron_barrier_eV": -0.02, "hole_barrier_eV": 0.77, "interface_energy_J_per_m2": null, "k_mesh": [4, 4, 1], "largest_force_eV_per_angstrom": 0.053, "relaxation_settled": true, "thickest_mixed_layer_angstrom": 1.7, "contact_atoms": 54, "contact_atoms_over_3.6_angstrom_from_the_semiconductors": 34, "structure_from_the_learned_potential": {"lattice_angstrom": [[8.495, 0.0, 0.0], [0.0, 8.496, 0.0], [-2.013, -3.626, 42.712]], "species": ["Al", "Al", "Al", "Al", "Al", "Al", "Al", "Al", "P", "As", "Al", "Al", "Al", "Al", "Al", "Al", "P", "P", "P", "P", "In", "In", "In", "In", "As", "As", "As", "As", "In", "In", "In", "In", "P", "P", "P", "P", "In", "In", "In", "In", "As", "As", "As", "As", "In", "In", "In", "In", "P", "P", "P", "P", "In", "In", "In", "In", "As", "As", "As", "As", "In", "In", "In", "In", "P", "P", "P", "P", "In", "In", "In", "In", "As", "As", "As", "As", "In", "In", "In", "In", "P", "P", "P", "P", "In", "In", "In", "In", "As", "As", "As", "As", "Al", "Al", "Al", "Al", "P", "Al", "Al", "Al", "Al", "Al", "Al", "Al", "Al", "Al", "Al", "Al", "Al", "Al", "Al", "Al", "Al", "Al", "Al", "Al", "Al", "Al", "Al", "Al", "Al", "Al", "Al", "Al", "Al", "Al", "Al", "Al", "Al", "Al", "Al", "Al", "Al"], "cartesian_positions_angstrom": [[4.815, 6.117, -17.681], [4.705, 3.247, -17.68], [7.743, 6.105, -17.633], [7.818, 3.235, -17.646], [2.01, 2.766, -17.537], [4.295, 0.494, -17.461], [8.426, 0.495, -17.405], [2.049, 6.774, -17.322], [2.121, 0.627, -16.253], [6.354, 0.162, -15.984], [6.247, 4.51, -15.97], [0.771, 4.999, -15.636], [3.431, 5.146, -15.547], [2.133, 2.464, -14.696], [6.382, 2.26, -14.68], [6.381, 6.628, -14.524], [0.032, 6.299, -13.61], [4.247, 6.352, -13.556], [0.029, 2.205, -13.491], [4.231, 2.211, -13.487], [0.077, 8.482, -12.126], [4.181, 0.023, -12.087], [4.282, 4.311, -11.979], [8.463, 4.304, -11.982], [6.384, 8.476, -10.603], [2.118, 8.505, -10.486], [2.125, 4.28, -10.49], [6.374, 4.244, -10.432], [6.371, 6.405, -8.947], [6.372, 2.073, -8.955], [2.123, 6.381, -8.93], [2.122, 2.15, -8.943], [8.495, 6.372, -7.501], [8.495, 2.124, -7.501], [4.247, 6.372, -7.501], [4.247, 2.124, -7.501], [0.0, 0.0, -6.048], [8.495, 4.248, -6.048], [4.247, 0.0, -6.048], [4.247, 4.248, -6.048], [6.371, 8.496, -4.501], [6.371, 4.248, -4.501], [2.124, 8.496, -4.501], [2.124, 4.248, -4.501], [6.371, 6.372, -2.952], [6.371, 2.124, -2.952], [2.124, 6.372, -2.952], [2.124, 2.124, -2.952], [8.495, 6.372, -1.5], [8.495, 2.124, -1.5], [4.247, 6.372, -1.5], [4.247, 2.124, -1.5], [0.0, 0.0, -0.047], [8.495, 4.248, -0.047], [4.247, 0.0, -0.047], [4.247, 4.248, -0.047], [6.371, 8.496, 1.5], [6.371, 4.248, 1.5], [2.124, 8.496, 1.5], [2.124, 4.248, 1.5], [6.371, 6.372, 3.048], [6.371, 2.124, 3.048], [2.124, 6.372, 3.048], [2.124, 2.124, 3.048], [8.495, 6.372, 4.501], [8.495, 2.124, 4.501], [4.247, 6.372, 4.501], [4.247, 2.124, 4.501], [0.0, 0.0, 5.954], [8.495, 4.248, 5.954], [4.247, 0.0, 5.954], [4.247, 4.248, 5.954], [6.371, 8.496, 7.501], [6.371, 4.248, 7.501], [2.124, 8.496, 7.501], [2.124, 4.248, 7.501], [6.346, 6.37, 9.034], [6.333, 2.127, 9.047], [2.139, 6.37, 9.034], [2.151, 2.127, 9.047], [8.49, 6.322, 10.439], [-0.005, 2.127, 10.447], [4.243, 6.375, 10.53], [4.243, 2.13, 10.587], [-0.004, 8.465, 11.805], [8.489, 4.224, 11.922], [4.243, 4.286, 12.033], [4.242, 8.471, 12.035], [6.484, 8.44, 13.505], [2.002, 8.438, 13.506], [6.421, 4.317, 13.584], [2.065, 4.316, 13.583], [1.915, 2.114, 14.748], [6.572, 2.114, 14.749], [1.46, 6.428, 14.992], [7.021, 6.431, 14.995], [4.24, 1.375, 15.652], [8.488, 2.394, 16.788], [2.803, 8.098, 17.013], [5.675, 8.099, 17.013], [8.487, 8.081, 17.018], [8.485, 5.173, 17.059], [2.838, 5.31, 17.08], [5.636, 5.311, 17.087], [2.806, 2.535, 17.257], [5.676, 2.539, 17.254], [1.406, 6.696, 19.066], [1.387, 3.881, 19.125], [1.395, 1.037, 19.015], [7.077, 6.695, 19.068], [7.099, 3.878, 19.124], [7.088, 1.037, 19.01], [4.238, 6.745, 19.019], [4.241, 3.893, 19.16], [4.244, 1.027, 19.153], [8.488, 5.294, 21.065], [8.492, 2.45, 21.066], [8.489, 8.145, 21.05], [5.659, 5.296, 21.089], [5.669, 2.447, 21.148], [5.663, 8.121, 21.11], [2.836, 5.3, 21.089], [2.825, 2.449, 21.153], [2.826, 8.126, 21.116], [7.098, 3.898, 23.106], [7.12, 1.065, 23.145], [7.089, 6.696, 23.006], [4.256, 3.896, 23.157], [4.254, 1.008, 23.136], [4.242, 6.668, 23.171], [1.391, 3.907, 23.091], [1.36, 1.075, 23.144], [1.382, 6.701, 22.995]]}, "structure_relaxed_in_r2scan": {"lattice_angstrom": [[8.495, 0.0, 0.0], [0.0, 8.496, 0.0], [-2.042, -3.625, 42.665]], "species": ["Al", "Al", "Al", "Al", "Al", "Al", "Al", "Al", "P", "As", "Al", "Al", "Al", "Al", "Al", "Al", "P", "P", "P", "P", "In", "In", "In", "In", "As", "As", "As", "As", "In", "In", "In", "In", "P", "P", "P", "P", "In", "In", "In", "In", "As", "As", "As", "As", "In", "In", "In", "In", "P", "P", "P", "P", "In", "In", "In", "In", "As", "As", "As", "As", "In", "In", "In", "In", "P", "P", "P", "P", "In", "In", "In", "In", "As", "As", "As", "As", "In", "In", "In", "In", "P", "P", "P", "P", "In", "In", "In", "In", "As", "As", "As", "As", "Al", "Al", "Al", "Al", "P", "Al", "Al", "Al", "Al", "Al", "Al", "Al", "Al", "Al", "Al", "Al", "Al", "Al", "Al", "Al", "Al", "Al", "Al", "Al", "Al", "Al", "Al", "Al", "Al", "Al", "Al", "Al", "Al", "Al", "Al", "Al", "Al", "Al", "Al", "Al", "Al"], "cartesian_positions_angstrom": [[4.831, 6.095, -17.693], [4.702, 3.247, -17.693], [7.75, 6.091, -17.664], [7.872, 3.242, -17.677], [2.039, 2.727, -17.546], [4.315, 0.46, -17.474], [8.422, 0.458, -17.425], [2.046, 6.704, -17.367], [2.125, 0.601, -16.267], [6.36, 0.214, -15.977], [6.282, 4.47, -16.008], [0.744, 5.035, -15.625], [3.433, 5.14, -15.576], [2.123, 2.476, -14.72], [6.372, 2.274, -14.636], [6.371, 6.636, -14.564], [-0.003, 6.319, -13.606], [4.253, 6.352, -13.58], [0.031, 2.207, -13.484], [4.215, 2.217, -13.483], [0.075, 8.493, -12.136], [4.167, 0.025, -12.111], [4.286, 4.317, -12.0], [8.452, 4.31, -12.0], [6.374, 8.474, -10.608], [2.114, 8.5, -10.483], [2.122, 4.284, -10.502], [6.37, 4.246, -10.43], [6.371, 6.409, -8.958], [6.372, 2.068, -8.97], [2.124, 6.376, -8.94], [2.122, 2.152, -8.96], [8.495, 6.372, -7.501], [8.495, 2.124, -7.501], [4.247, 6.372, -7.501], [4.247, 2.124, -7.501], [0.0, 0.0, -6.048], [8.495, 4.248, -6.048], [4.247, 0.0, -6.048], [4.247, 4.248, -6.048], [6.371, 8.496, -4.501], [6.371, 4.248, -4.501], [2.124, 8.496, -4.501], [2.124, 4.248, -4.501], [6.371, 6.372, -2.952], [6.371, 2.124, -2.952], [2.124, 6.372, -2.952], [2.124, 2.124, -2.952], [8.495, 6.372, -1.5], [8.495, 2.124, -1.5], [4.247, 6.372, -1.5], [4.247, 2.124, -1.5], [0.0, 0.0, -0.047], [8.495, 4.248, -0.047], [4.247, 0.0, -0.047], [4.247, 4.248, -0.047], [6.371, 8.496, 1.5], [6.371, 4.248, 1.5], [2.124, 8.496, 1.5], [2.124, 4.248, 1.5], [6.371, 6.372, 3.048], [6.371, 2.124, 3.048], [2.124, 6.372, 3.048], [2.124, 2.124, 3.048], [8.495, 6.372, 4.501], [8.495, 2.124, 4.501], [4.247, 6.372, 4.501], [4.247, 2.124, 4.501], [0.0, 0.0, 5.954], [8.495, 4.248, 5.954], [4.247, 0.0, 5.954], [4.247, 4.248, 5.954], [6.371, 8.496, 7.501], [6.371, 4.248, 7.501], [2.124, 8.496, 7.501], [2.124, 4.248, 7.501], [6.347, 6.369, 9.049], [6.334, 2.127, 9.063], [2.141, 6.369, 9.049], [2.156, 2.127, 9.063], [8.491, 6.328, 10.448], [-0.003, 2.134, 10.452], [4.245, 6.379, 10.54], [4.245, 2.129, 10.592], [-0.004, 8.475, 11.822], [8.491, 4.229, 11.94], [4.244, 4.286, 12.054], [4.244, 8.473, 12.056], [6.486, 8.455, 13.517], [2.001, 8.454, 13.514], [6.425, 4.333, 13.598], [2.062, 4.331, 13.597], [1.898, 2.126, 14.794], [6.576, 2.128, 14.796], [1.478, 6.456, 15.029], [7.013, 6.458, 15.031], [4.235, 1.322, 15.702], [8.49, 2.407, 16.848], [2.8, 8.095, 17.078], [5.687, 8.094, 17.078], [8.493, 8.07, 17.082], [8.486, 5.193, 17.088], [2.83, 5.305, 17.139], [5.661, 5.306, 17.134], [2.828, 2.502, 17.293], [5.654, 2.505, 17.293], [1.409, 6.683, 19.125], [1.403, 3.856, 19.153], [1.4, 1.05, 19.064], [7.074, 6.682, 19.128], [7.081, 3.855, 19.154], [7.088, 1.05, 19.061], [4.243, 6.748, 19.062], [4.24, 3.885, 19.151], [4.244, 1.033, 19.208], [8.486, 5.286, 21.005], [8.491, 2.461, 21.038], [8.489, 8.134, 21.012], [5.65, 5.302, 21.042], [5.652, 2.457, 21.124], [5.668, 8.112, 21.072], [2.835, 5.3, 21.042], [2.838, 2.457, 21.129], [2.817, 8.11, 21.07], [7.097, 3.893, 23.031], [7.112, 1.065, 23.049], [7.098, 6.667, 22.958], [4.25, 3.929, 23.101], [4.245, 0.991, 23.081], [4.244, 6.706, 23.09], [1.383, 3.893, 23.024], [1.373, 1.064, 23.042], [1.382, 6.668, 22.949]]}}, {"contact_face": "(110)", "contact_strains_percent": [6.4, 0.3], "area_angstrom2": 72.2, "formula": "Al49As21In36P21", "electron_barrier_eV": -0.19, "hole_barrier_eV": 0.94, "interface_energy_J_per_m2": null, "rough_electron_barriers_at_the_semiconductors_upper_and_lower_faces_from_the_field_in_its_middle_eV": [0.04, -0.43], "k_mesh": [4, 4, 1], "largest_force_eV_per_angstrom": 0.083, "relaxation_settled": true, "thickest_mixed_layer_angstrom": 1.0, "contact_atoms": 49, "contact_atoms_over_3.6_angstrom_from_the_semiconductors": 29, "structure_from_the_learned_potential": {"lattice_angstrom": [[8.495, 0.0, 0.0], [0.0, 8.496, 0.0], [-4.228, -3.237, 41.11]], "species": ["Al", "Al", "Al", "Al", "Al", "Al", "Al", "Al", "Al", "Al", "Al", "Al", "Al", "Al", "Al", "Al", "P", "P", "P", "P", "In", "In", "In", "In", "As", "As", "As", "As", "In", "In", "In", "In", "P", "P", "P", "P", "In", "In", "In", "In", "As", "As", "As", "As", "In", "In", "In", "In", "P", "P", "P", "P", "In", "In", "In", "In", "As", "As", "As", "As", "In", "In", "In", "In", "P", "P", "P", "P", "In", "In", "In", "In", "As", "As", "As", "As", "In", "In", "In", "In", "P", "P", "P", "P", "In", "In", "In", "In", "As", "As", "As", "As", "Al", "Al", "Al", "Al", "P", "As", "Al", "Al", "Al", "Al", "Al", "Al", "Al", "Al", "Al", "Al", "Al", "Al", "Al", "Al", "Al", "Al", "Al", "Al", "Al", "Al", "Al", "Al", "Al", "Al", "Al", "Al", "Al", "Al", "Al"], "cartesian_positions_angstrom": [[6.38, 7.046, -17.36], [6.372, 1.48, -17.36], [2.126, 1.48, -17.36], [2.114, 7.047, -17.36], [6.381, 4.264, -17.262], [2.128, 4.264, -17.263], [4.244, 0.009, -16.23], [8.492, 0.022, -16.202], [4.254, 2.873, -16.031], [0.006, 2.88, -15.989], [8.503, 5.66, -16.032], [4.256, 5.656, -16.006], [6.366, 1.322, -14.638], [6.362, 7.198, -14.638], [2.115, 7.198, -14.638], [2.119, 1.322, -14.639], [8.482, 6.298, -13.591], [4.234, 6.304, -13.582], [4.237, 2.216, -13.594], [8.484, 2.21, -13.577], [0.023, 0.002, -12.096], [4.27, 0.017, -12.099], [8.488, 4.262, -12.014], [4.24, 4.258, -12.017], [2.143, 0.006, -10.529], [6.39, 8.502, -10.529], [2.119, 4.253, -10.484], [6.365, 4.253, -10.484], [6.37, 6.385, -8.932], [6.37, 2.122, -8.932], [2.124, 6.385, -8.932], [2.123, 2.122, -8.932], [8.495, 6.372, -7.501], [8.495, 2.124, -7.501], [4.247, 6.372, -7.501], [4.247, 2.124, -7.501], [0.0, 0.0, -6.048], [8.495, 4.248, -6.048], [4.247, 0.0, -6.048], [4.247, 4.248, -6.048], [6.371, 8.496, -4.501], [6.371, 4.248, -4.501], [2.124, 8.496, -4.501], [2.124, 4.248, -4.501], [6.371, 6.372, -2.952], [6.371, 2.124, -2.952], [2.124, 6.372, -2.952], [2.124, 2.124, -2.952], [8.495, 6.372, -1.5], [8.495, 2.124, -1.5], [4.247, 6.372, -1.5], [4.247, 2.124, -1.5], [0.0, 0.0, -0.047], [8.495, 4.248, -0.047], [4.247, 0.0, -0.047], [4.247, 4.248, -0.047], [6.371, 8.496, 1.5], [6.371, 4.248, 1.5], [2.124, 8.496, 1.5], [2.124, 4.248, 1.5], [6.371, 6.372, 3.048], [6.371, 2.124, 3.048], [2.124, 6.372, 3.048], [2.124, 2.124, 3.048], [8.495, 6.372, 4.501], [8.495, 2.124, 4.501], [4.247, 6.372, 4.501], [4.247, 2.124, 4.501], [0.0, 0.0, 5.954], [8.495, 4.248, 5.954], [4.247, 0.0, 5.954], [4.247, 4.248, 5.954], [6.371, 8.496, 7.501], [6.371, 4.248, 7.501], [2.124, 8.496, 7.501], [2.124, 4.248, 7.501], [6.344, 6.374, 9.038], [6.345, 2.123, 9.048], [2.142, 6.374, 9.037], [2.14, 2.123, 9.048], [-0.003, 6.364, 10.447], [8.491, 2.123, 10.469], [4.244, 6.375, 10.538], [4.243, 2.104, 10.552], [8.486, 8.481, 11.876], [8.49, 4.255, 11.894], [4.246, 4.248, 11.994], [4.245, 8.478, 12.042], [2.065, 4.256, 13.523], [6.427, 4.257, 13.527], [2.025, 8.469, 13.543], [6.46, 8.468, 13.55], [1.971, 2.122, 14.83], [6.52, 2.123, 14.836], [1.992, 6.355, 14.91], [6.482, 6.356, 14.915], [4.233, 6.393, 15.806], [4.242, 2.104, 15.865], [0.005, 2.388, 16.649], [-0.002, 5.37, 16.644], [0.039, 8.088, 16.798], [4.272, 8.408, 17.102], [4.256, 4.342, 17.049], [6.459, 6.705, 18.108], [2.082, 6.695, 18.116], [6.53, 1.019, 18.211], [2.008, 1.022, 18.218], [1.936, 3.848, 18.204], [6.571, 3.848, 18.208], [0.019, 8.101, 19.602], [4.259, 8.109, 19.693], [0.016, 2.437, 19.623], [4.267, 2.421, 19.488], [0.014, 5.319, 19.516], [4.266, 5.279, 19.552], [6.39, 1.029, 21.0], [2.14, 1.03, 21.004], [6.391, 3.859, 20.963], [2.143, 3.858, 20.962], [6.392, 6.692, 20.942], [2.139, 6.689, 20.945], [4.268, 2.441, 22.286], [0.019, 2.448, 22.354], [4.271, 5.277, 22.258], [0.022, 5.27, 22.23], [4.268, 8.107, 22.39], [0.021, 8.114, 22.317]]}, "structure_relaxed_in_r2scan": {"lattice_angstrom": [[8.495, 0.0, 0.0], [0.0, 8.496, 0.0], [-4.23, -3.156, 41.237]], "species": ["Al", "Al", "Al", "Al", "Al", "Al", "Al", "Al", "Al", "Al", "Al", "Al", "Al", "Al", "Al", "Al", "P", "P", "P", "P", "In", "In", "In", "In", "As", "As", "As", "As", "In", "In", "In", "In", "P", "P", "P", "P", "In", "In", "In", "In", "As", "As", "As", "As", "In", "In", "In", "In", "P", "P", "P", "P", "In", "In", "In", "In", "As", "As", "As", "As", "In", "In", "In", "In", "P", "P", "P", "P", "In", "In", "In", "In", "As", "As", "As", "As", "In", "In", "In", "In", "P", "P", "P", "P", "In", "In", "In", "In", "As", "As", "As", "As", "Al", "Al", "Al", "Al", "P", "As", "Al", "Al", "Al", "Al", "Al", "Al", "Al", "Al", "Al", "Al", "Al", "Al", "Al", "Al", "Al", "Al", "Al", "Al", "Al", "Al", "Al", "Al", "Al", "Al", "Al", "Al", "Al", "Al", "Al"], "cartesian_positions_angstrom": [[6.391, 7.016, -17.41], [6.378, 1.48, -17.387], [2.118, 1.48, -17.388], [2.104, 7.017, -17.41], [6.394, 4.246, -17.35], [2.098, 4.246, -17.352], [4.247, -0.006, -16.281], [8.493, 0.019, -16.219], [4.247, 2.872, -16.07], [0.001, 2.869, -16.018], [8.494, 5.628, -16.045], [4.245, 5.662, -16.051], [6.381, 1.319, -14.664], [6.362, 7.188, -14.681], [2.127, 7.189, -14.681], [2.108, 1.32, -14.664], [8.488, 6.35, -13.586], [4.241, 6.336, -13.574], [4.241, 2.18, -13.596], [8.488, 2.17, -13.563], [0.009, 0.002, -12.052], [4.257, 0.013, -12.075], [8.491, 4.263, -12.044], [4.243, 4.251, -12.048], [2.136, 0.008, -10.503], [6.374, 8.504, -10.502], [2.122, 4.256, -10.498], [6.366, 4.255, -10.498], [6.369, 6.376, -8.948], [6.372, 2.132, -8.947], [2.125, 6.377, -8.948], [2.123, 2.132, -8.948], [8.495, 6.372, -7.501], [8.495, 2.124, -7.501], [4.247, 6.372, -7.501], [4.247, 2.124, -7.501], [0.0, 0.0, -6.048], [8.495, 4.248, -6.048], [4.247, 0.0, -6.048], [4.247, 4.248, -6.048], [6.371, 8.496, -4.501], [6.371, 4.248, -4.501], [2.124, 8.496, -4.501], [2.124, 4.248, -4.501], [6.371, 6.372, -2.952], [6.371, 2.124, -2.952], [2.124, 6.372, -2.952], [2.124, 2.124, -2.952], [8.495, 6.372, -1.5], [8.495, 2.124, -1.5], [4.247, 6.372, -1.5], [4.247, 2.124, -1.5], [0.0, 0.0, -0.047], [8.495, 4.248, -0.047], [4.247, 0.0, -0.047], [4.247, 4.248, -0.047], [6.371, 8.496, 1.5], [6.371, 4.248, 1.5], [2.124, 8.496, 1.5], [2.124, 4.248, 1.5], [6.371, 6.372, 3.048], [6.371, 2.124, 3.048], [2.124, 6.372, 3.048], [2.124, 2.124, 3.048], [8.495, 6.372, 4.501], [8.495, 2.124, 4.501], [4.247, 6.372, 4.501], [4.247, 2.124, 4.501], [0.0, 0.0, 5.954], [8.495, 4.248, 5.954], [4.247, 0.0, 5.954], [4.247, 4.248, 5.954], [6.371, 8.496, 7.501], [6.371, 4.248, 7.501], [2.124, 8.496, 7.501], [2.124, 4.248, 7.501], [6.346, 6.373, 9.046], [6.349, 2.121, 9.057], [2.149, 6.373, 9.046], [2.146, 2.121, 9.057], [0.001, 6.358, 10.434], [8.495, 2.114, 10.462], [4.248, 6.38, 10.527], [4.248, 2.101, 10.546], [8.496, 8.467, 11.876], [8.497, 4.249, 11.885], [4.25, 4.248, 11.982], [4.25, 8.477, 12.05], [2.074, 4.258, 13.488], [6.426, 4.257, 13.488], [2.033, 8.467, 13.531], [6.468, 8.467, 13.533], [1.976, 2.132, 14.819], [6.534, 2.132, 14.819], [2.007, 6.346, 14.894], [6.498, 6.344, 14.893], [4.253, 6.34, 15.771], [4.255, 2.052, 15.763], [0.009, 2.364, 16.623], [0.009, 5.351, 16.638], [0.016, 8.08, 16.786], [4.257, 8.37, 17.054], [4.262, 4.252, 17.009], [6.472, 6.72, 18.246], [2.052, 6.718, 18.25], [6.507, 1.042, 18.254], [2.017, 1.043, 18.257], [1.964, 3.846, 18.258], [6.558, 3.846, 18.257], [0.016, 8.113, 19.634], [4.265, 8.098, 19.676], [0.015, 2.435, 19.652], [4.264, 2.463, 19.506], [0.015, 5.297, 19.586], [4.264, 5.308, 19.558], [6.392, 1.038, 21.004], [2.138, 1.038, 21.006], [6.382, 3.881, 21.005], [2.147, 3.88, 21.007], [6.399, 6.71, 21.022], [2.128, 6.71, 21.023], [4.266, 2.463, 22.324], [0.018, 2.47, 22.398], [4.265, 5.289, 22.341], [0.017, 5.275, 22.307], [4.266, 8.132, 22.442], [0.02, 8.156, 22.35]]}}, {"contact_face": "(100)", "contact_strains_percent": [-4.8, -4.9], "area_angstrom2": 36.1, "formula": "Al29As10In18P12", "electron_barrier_eV": -0.08, "hole_barrier_eV": 0.83, "interface_energy_J_per_m2": null, "k_mesh": [4, 4, 1], "largest_force_eV_per_angstrom": 0.095, "relaxation_settled": true, "thickest_mixed_layer_angstrom": 1.3, "contact_atoms": 29, "contact_atoms_over_3.6_angstrom_from_the_semiconductors": 17, "structure_from_the_learned_potential": {"lattice_angstrom": [[4.247, 4.248, 0.0], [-4.247, 4.248, 0.0], [3.004, 0.403, 43.439]], "species": ["Al", "Al", "Al", "Al", "Al", "P", "Al", "Al", "P", "P", "In", "In", "As", "As", "In", "In", "P", "P", "In", "In", "As", "As", "In", "In", "P", "P", "In", "In", "As", "As", "In", "In", "P", "P", "In", "In", "As", "As", "In", "In", "P", "P", "In", "In", "As", "As", "Al", "Al", "P", "Al", "Al", "Al", "Al", "Al", "Al", "Al", "Al", "Al", "Al", "Al", "Al", "Al", "Al", "Al", "Al", "Al", "Al", "Al", "Al"], "cartesian_positions_angstrom": [[-1.346, 6.562, -17.5], [1.27, 6.163, -17.461], [-0.237, 0.767, -17.415], [0.228, 3.458, -17.412], [-2.126, 4.241, -16.394], [2.12, 4.27, -15.956], [-2.104, 6.343, -14.748], [-2.134, 2.173, -14.723], [0.008, 2.135, -13.551], [-0.001, 6.384, -13.509], [-0.0, 4.254, -12.042], [4.254, 4.266, -12.04], [-2.12, 4.253, -10.498], [2.127, 4.255, -10.506], [2.125, 2.134, -8.944], [2.122, 6.375, -8.943], [0.0, 6.372, -7.501], [0.0, 2.124, -7.501], [0.0, 0.0, -6.048], [0.0, 4.248, -6.048], [2.124, 4.248, -4.501], [-2.124, 4.248, -4.501], [2.124, 2.124, -2.952], [2.124, 6.372, -2.952], [0.0, 6.372, -1.5], [0.0, 2.124, -1.5], [0.0, 0.0, -0.047], [0.0, 4.248, -0.047], [2.124, 4.248, 1.5], [-2.124, 4.248, 1.5], [2.124, 2.124, 3.048], [2.124, 6.372, 3.048], [0.0, 6.372, 4.501], [0.0, 2.124, 4.501], [0.0, 0.0, 5.954], [0.0, 4.248, 5.954], [2.124, 4.248, 7.501], [-2.124, 4.248, 7.501], [2.122, 2.123, 9.04], [2.115, 6.374, 9.04], [-0.004, 6.363, 10.505], [-0.004, 2.116, 10.496], [-0.01, 8.491, 11.939], [-0.001, 4.236, 11.943], [-2.131, 4.236, 13.513], [2.121, 4.234, 13.548], [2.085, 2.096, 14.844], [-2.097, 2.126, 14.837], [-0.007, 6.325, 16.082], [-0.005, 2.071, 16.494], [3.491, 3.966, 17.551], [0.787, 4.426, 17.521], [-1.934, 5.498, 17.598], [-2.314, 2.889, 17.597], [2.535, 5.504, 19.664], [1.732, 2.898, 19.662], [-3.427, 4.604, 19.72], [0.01, 6.317, 19.64], [-0.792, 3.789, 19.673], [0.87, 4.628, 21.784], [0.002, 2.071, 21.786], [3.403, 3.759, 21.783], [-1.69, 5.476, 21.77], [-2.538, 2.938, 21.778], [-0.861, 3.814, 23.877], [2.572, 5.429, 23.884], [1.674, 2.895, 23.908], [-3.394, 4.622, 23.918], [0.035, 6.338, 23.845]]}, "structure_relaxed_in_r2scan": {"lattice_angstrom": [[4.247, 4.248, 0.0], [-4.247, 4.248, 0.0], [3.169, 0.785, 43.733]], "species": ["Al", "Al", "Al", "Al", "Al", "P", "Al", "Al", "P", "P", "In", "In", "As", "As", "In", "In", "P", "P", "In", "In", "As", "As", "In", "In", "P", "P", "In", "In", "As", "As", "In", "In", "P", "P", "In", "In", "As", "As", "In", "In", "P", "P", "In", "In", "As", "As", "Al", "Al", "P", "Al", "Al", "Al", "Al", "Al", "Al", "Al", "Al", "Al", "Al", "Al", "Al", "Al", "Al", "Al", "Al", "Al", "Al", "Al", "Al"], "cartesian_positions_angstrom": [[-1.496, 6.365, -17.597], [1.158, 6.161, -17.372], [-0.237, 0.521, -17.449], [0.182, 3.36, -17.431], [-2.112, 4.151, -16.315], [2.107, 4.257, -15.974], [-2.086, 6.327, -14.763], [-2.155, 2.086, -14.671], [0.017, 2.097, -13.55], [-0.018, 6.352, -13.482], [-0.012, 4.21, -12.04], [4.26, 4.243, -12.037], [-2.123, 4.232, -10.481], [2.122, 4.237, -10.504], [2.126, 2.12, -8.949], [2.12, 6.354, -8.945], [0.0, 6.372, -7.501], [0.0, 2.124, -7.501], [0.0, 0.0, -6.048], [0.0, 4.248, -6.048], [2.124, 4.248, -4.501], [-2.124, 4.248, -4.501], [2.124, 2.124, -2.952], [2.124, 6.372, -2.952], [0.0, 6.372, -1.5], [0.0, 2.124, -1.5], [0.0, 0.0, -0.047], [0.0, 4.248, -0.047], [2.124, 4.248, 1.5], [-2.124, 4.248, 1.5], [2.124, 2.124, 3.048], [2.124, 6.372, 3.048], [0.0, 6.372, 4.501], [0.0, 2.124, 4.501], [0.0, 0.0, 5.954], [0.0, 4.248, 5.954], [2.124, 4.248, 7.501], [-2.124, 4.248, 7.501], [2.116, 2.124, 9.041], [2.119, 6.37, 9.042], [-0.008, 6.362, 10.49], [-0.005, 2.113, 10.496], [-0.003, 8.478, 11.941], [-0.02, 4.241, 11.941], [-2.136, 4.22, 13.523], [2.11, 4.232, 13.505], [2.044, 2.111, 14.811], [-2.079, 2.089, 14.84], [-0.033, 6.371, 16.006], [0.004, 2.159, 16.508], [3.527, 4.022, 17.492], [0.796, 4.507, 17.445], [-1.911, 5.57, 17.544], [-2.326, 2.917, 17.564], [2.593, 5.565, 19.662], [1.74, 2.982, 19.635], [-3.402, 4.692, 19.719], [0.05, 6.387, 19.637], [-0.785, 3.854, 19.665], [0.904, 4.716, 21.853], [0.049, 2.171, 21.942], [3.431, 3.87, 21.901], [-1.666, 5.568, 21.86], [-2.492, 3.009, 21.851], [-0.816, 3.904, 24.067], [2.576, 5.56, 24.079], [1.725, 3.011, 24.227], [-3.381, 4.734, 24.131], [0.06, 6.43, 24.002]]}}], "notes_on_the_results": {"why_null": "Values of interface_energy_J_per_m2 and interface_energy_with_no_reservoir_J_per_m2 that aren't known to be sound are left out.", "notes": ["in cells 1, 2, 3 and 4 the two interfaces together are rich in the semiconductor's anions, as the search could choose among a face's endings and add atoms; a real contact with fewer to draw on could have another barrier", "at electron barriers under 0.10 eV the Fermi level is inside r²SCAN's own conduction band, whose electrons may hold the barrier up", "in 1 of its 4 cells the two crystals have mixed, so the interface isn't abrupt: the barrier there is that of the mixed layer found, and not of the contact's own crystal and face, and the interface energy includes the heat of that reaction, as far as this thin cell and short search let it go", "the search could add or remove atoms at the chemical potentials given, as if from a reservoir", "along (001) this ordered alloy is a stack of pure planes, and the search tried only three of each face's four endings, so which parent compound's layer meets the contact, and a surplus of up to a plane, may come from that limit or from only a slight preference"]}, "run_times": ["structure search with the learned potential PET-MAD, 4 runs (66 to 133 atoms): 291 to 621 s each on 16 vCPUs (AMD EPYC).", "r²SCAN relaxation in our DFT code, 4 runs (66 to 133 atoms): 54 to 107 s each on 16 vCPUs (Intel Xeon).", "r²SCAN single point in our DFT code (66 atoms): 162 s on 16 vCPUs (Intel Xeon).", "r²SCAN single point in our DFT code, 3 runs (69 to 133 atoms): 49 to 223 s each on 16 vCPUs (Intel Xeon)."]}